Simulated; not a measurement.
{"formula": "Sr2CrN3", "space_group": "Cmcm", "property": "electric field gradients and quadrupole couplings", "method": {"name": "r²SCAN", "program": "dft", "known_error": "In our tests on 74 crystals, none a known magnet or with a U, 83 quadrupole couplings lay typically 10% from the measured ones, but small ones can be far off, and in four salts with nearly degenerate d orbitals Fe's Mössbauer splittings were mostly 1.6 to 3 times too large."}, "notes": ["The gradients are for atoms at rest. Vzz is the tensor's principal value of largest size. A coupling is the size of eQVzz/h, for the isotope's tabulated quadrupole moment Q (Stone, IAEA, INDC(NDS)-0833, 2021). A site's number counts its element's sites in the structure's order.", "The gradients are those of the magnetic state, whose order, uneven filling of the orbitals or slight distortion can give a site a gradient or an asymmetry that the structure's symmetry forbids. Where it makes a site's atoms differ, the largest is given. An NQR line leaves out the hyperfine field of that order, which would split it."], "caution": "Some of these results are doubtful; see the notes after them.", "structure": {"cell": {"a": 11.424, "b": 6.155, "c": 5.549}, "sites": [["Sr", "8g", 0.1472, 0.2638, 0.25], ["Cr", "4c", 0, 0.8155, 0.25], ["N", "4a", 0, 0, 0], ["N", "8g", 0.1323, 0.6754, 0.25]], "relaxed_in": "r²SCAN", "starting_structure": "a guess, made by putting other elements into another crystal's structure, and relaxing or resizing it with learned potentials"}, "values": {"sites": {"Sr": {"Vzz_1e21_V_per_m2": 5.25, "asymmetry": 0.55, "isotope": "87Sr", "quadrupole_coupling_size_MHz": 38.7, "highest_NQR_line_MHz": 6.29}, "Cr": {"Vzz_1e21_V_per_m2": null}, "N1": {"Vzz_1e21_V_per_m2": 1.45, "asymmetry": 0.93, "Vzz_axis": "at 80° to its shortest bond (to Cr)", "isotope": "14N", "quadrupole_coupling_size_MHz": 0.714, "highest_NQR_line_MHz": 0.702}, "N2": {"Vzz_1e21_V_per_m2": -1.71, "asymmetry": 0.91, "Vzz_axis": "at 27° to its shortest bond (to Cr)", "isotope": "14N", "quadrupole_coupling_size_MHz": 0.845, "highest_NQR_line_MHz": 0.826}}}, "ground_state": {"method": "r²SCAN", "program": "dft", "energy_above_hull_meV_per_atom": 104, "magnetic_order": "ferromagnetic", "kind_of_order_is_decided_in_this_method": false}, "notes_on_the_results": {"notes": ["In 10²¹ V/m², Vzz comes out as +0.67 (asymmetry 0.71) at Cr. That isn't given as a value, since it changes much with the k-points.", "By Löwdin's projections, N1's p orbital along the axis of Vzz holds 1.35 electrons, and the two across it 1.38 each on average; N2's p orbital along the axis of Vzz holds 1.38 electrons, and the two across it 1.36 each on average. These counts move charge from anions to cations, so they compare only between sites with like neighbours, and to about 0.03 electron. In our tests an imbalance of under 0.2 electron followed the gradient poorly.", "At Sr, a coarser mesh of k-points may change the gradient by up to a quarter, or by 0.04 × 10²¹ V/m² where it is small.", "Where the asymmetry is near 1, Vzz's sign and axis say little.", "The remaining notes are on the crystal's structure and ground state.", "The crystal lies 104 meV per atom above another structure of this formula, a measured one (COD 7012865) in space group P-1.", "The magnetic order is undecided, since the lowest states are too close to rank with confidence. DFT often gives a metal weak moments that the real one lacks, so this one's may not be real."]}, "run_times": {"this_property": ["r²SCAN single point with electric field gradients, 2 runs (12 atoms, spin-polarised): 26 s (504 k-points) and 44 s (1,024 k-points) on 16 vCPUs (AMD EPYC).", "r²SCAN single point (12 atoms, 512 k-points, spin-polarised): 39 s on 16 vCPUs (AMD EPYC).", "Together these used 29 vCPU-minutes."]}}